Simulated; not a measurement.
{"formula": "K2MgNp3O12", "space_group": "P-1", "property": "magnetic ordering temperature, exchange couplings and magnons", "method": {"name": "r²SCAN+U (U = 1 eV on Np) fit to collinear orders' energies, with a classical Monte Carlo", "program": "The DFT code and UppASD 6.0.2", "known_error": "Our tests had too few crystals with such spins to give its error."}, "notes": ["These values belong to the calculated collinear order, which may well not be the real one, and another order would have others.", "The couplings are from the energies of collinear orders, with the relaxed crystal held. 14 runs were made, in cells of up to 36 atoms. The k-meshes have 18 points.", "The Curie–Weiss temperature is much rougher than an ordering temperature, and can have the wrong sign where couplings compete.", "With the same couplings, quantum spins S would have mean-field and Curie–Weiss temperatures (S + 1)/S times as large as these classical ones.", "With a U the couplings and magnons may still be too strong. Classical spins order too low, which can hide that in the temperature.", "An element's sites are numbered as they come in the structure.", "The remaining notes are on the crystal's structure and ground state.", "The ground state's moments on neptunium are the spins alone, without the orbital moments that spin–orbit coupling brings. The real moments on neptunium, and their order, may be quite different, or they may vanish.", "With spin–orbit coupling a gap in r²SCAN+U is usually too narrow, so it needn't be nearer the real one than the gap without.", "r²SCAN+U can choose the wrong magnetic order, or give one to a crystal that really has none.", "With a U, an order of the f orbitals can distort a crystal far more than it really does."], "caution": "The crystal's structure or ground state is in some doubt; see the notes after the results.", "structure": {"cell": {"a": 7.348, "b": 7.424, "c": 7.471, "alpha": 64.45, "beta": 64.71, "gamma": 64.73}, "sites": [["K", "2i", 0.4883, 0.6722, 0.698], ["Mg", "1a", 0, 0, 0], ["Np", "1b", 0, 0, 0.5], ["Np", "1c", 0, 0.5, 0], ["Np", "1d", 0.5, 0, 0], ["O", "2i", 0.0556, 0.0583, 0.6852], ["O", "2i", 0.0705, 0.6832, 0.0499], ["O", "2i", 0.0719, 0.6639, 0.7005], ["O", "2i", 0.3019, 0.9357, 0.3467], ["O", "2i", 0.3137, 0.9486, 0.9308], ["O", "2i", 0.3345, 0.3135, 0.9439]], "relaxed_in": "r²SCAN+U (U = 1 eV on Np)", "starting_structure": "a calculated one from the Alexandria database"}, "values": {"curie_temperature_K": null}, "ground_state": {"method": "r²SCAN+U", "program": "dft", "energy_above_hull_meV_per_atom": 89, "magnetic_order": "ferromagnetic", "kind_of_order_is_decided_in_this_method": false}, "notes_on_the_results": {"notes": ["Because of the f moments of Np, none of the figures below is given as a value.", "They are fitted to E = −Σ J e·e over pairs of unit vectors, so a positive J favours parallel spins. There are 6 couplings, out to 7.9 Å, which take in those of longer bonds. Of the couplings, 1 is too small to tell from none, and taken as none. The fit misses the energies by 0.00 meV per spin, where those energies span 0.25 meV per spin. The spins are Np3 1.0 μB, by the orders' net moments. Spin–orbit coupling is left out, and the functional describes the f moments of Np badly, so what follows may be far from the truth.", "The chief couplings in meV, each with the first atom's number of such neighbours: Np3–Np3 0.00 (2 at 7.35 Å), 0.00 (2 at 7.42 Å), +0.08 (2 at 7.91 Å), +0.04 (2 at 7.94 Å), 0.00 (2 at 7.94 Å).", "All of one atom's couplings add up to: Np3 +0.23 meV.", "Cooled in UppASD, the model ends in another collinear order, 0.01 meV per spin below this order. That gain is 7.6% of the cooled state's energy. In that state the Np3–Np3 pairs at 7.35 Å that are parallel in this order have a mean cosine of −1.00, and the Np3–Np3 pairs at 7.42 Å that are parallel in this order have a mean cosine of −1.00.", "In a classical Monte Carlo (UppASD) the cooled state orders at 0.56 K, against 0.97 K in mean field. That state isn't the collinear order that was calculated. The Curie–Weiss temperature is +0.90 K for these classical spins.", "The remaining notes are on the crystal's structure and ground state.", "The crystal's relaxation moved far from the starting structure.", "The crystal's relaxation began in space group R-3m with 18 atoms in the primitive cell, and didn't keep that symmetry.", "The magnetic order is undecided, since the lowest states are too close to rank with confidence. The spins lie 7.3 Å or more apart and hardly couple, so they would be paramagnetic at all but the lowest temperatures."]}, "run_times": {"this_property": ["r²SCAN+U single point, 14 runs (36 atoms, 18 k-points, spin-polarised): 38 s to 2.0 min each on 16 vCPUs, summing to 19 min.", "UppASD, classical Heisenberg Monte Carlo temperature scan with the model's ground state (1 spin and 5 couplings per cell, supercells of some thousands of spins): 25 s on 16 vCPUs (Intel Xeon).", "Together these used 5.1 vCPU-hours."]}}